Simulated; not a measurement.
{"film": "amorphous In–Hf oxide (In:Hf = 5:1)", "defect": "one added H", "series": "Added H atoms in amorphous In–Hf oxide (In:Hf = 5:1), from site to site", "method": "Plane-wave PAW DFT in our DFT code, at the one k-point (¼, ¼, ¼) and at the film's own fixed lattice. r²SCAN found the structures, with the middle of a smooth cutoff at 330 eV in the searches and then at 540 eV. HSE06, DD-PBE0 and HISS are single points at those structures, at 510 eV. DD-PBE0 has 1/ε∞ = 0.243 of exact exchange, by the film's calculated ε∞, and HISS is a double range-separated hybrid. An even number of electrons was relaxed without spin, and then tested for a lower magnetic state in r²SCAN, but in the hybrids only at saddles with a narrow gap. \"HSE06, relaxed\" is no single point, but has each structure converged again in HSE06. At each charge DFT relaxed starting structures about the site, and for a full shell that stayed there a learned potential proposed more. The lowest form at the site was taken, which needn't be the lowest in the cell. Where hops were searched, it then settled, step by step, into any lower minimum that it reaches with its electrons kept, either over less than 0.2 eV or, if that minimum is no hop away, by a way no higher than its lowest hop. Values are for the settled form unless they say otherwise. H was searched throughout one sphere, of radius 3.5 Å about an O, so its forms lie at different places. At +1 it's a hydroxyl. At −1 it was searched as H⁻ on metal, and separately as a hydroxyl beside two electrons that metals trap within 4.2 Å of the H, and a level takes the lower of those in each method unless it says otherwise. That second search mostly began by drawing two metals together as the O between them made way, or by making room for a lone pair on any Sn, Sb or Ge. It had no learned potential, hops or settling, so how fast its form arises is unknown, and charge 0 wasn't started from it. A formation energy has the Fermi level at the conduction edge, counts O from ½O₂ and H from ½H₂ at rest, and has Kumagai and Oba's correction for a charge's images. A level (q/q′) is the Fermi level at which those charges tie. Levels are counted from the same method's conduction edge in the perfect cell, with its atoms at rest, so a negative one is in the gap and a positive one in the band. That edge is at Γ, from a 2×2×2 mesh. Electrons that spread over more than a quarter of the atoms are the band's, and give no value. Atoms' shares and charges, lengths and harmonic wavenumbers are r²SCAN's. A free energy adds the ideal gas and three modes for each atom that comes or goes, and no other change in the film's vibrations or edges. To see whether the glass itself had relaxed, each full shell's form was undone, with any missing O put back in the best of up to 25 holes. A form one hop away wasn't, and may include such a gain. It's the end of one of the lowest few hops, and others may end lower. A metal counts as bonded to O and to H within 2.65 and 2.45 Å for In and 2.75 and 2.45 Å for Hf. A bond to O is broken or made if it passes that by 0.15 Å on both sides. Coordinates are in Å from the O, the vacant site, the H or the middle of two H.", "film's_making": "The film is modelled by 6 cubic and periodic cells of 155 atoms, with no surface and no hydrogen of their own. They're fully oxidised (In at +3, Hf at +4), so no cation dopes them, and they have no carriers. A learned potential cooled each from a melt, at 30 K/ps from 1,900 to 700 K, at no pressure. Its cations began mixed at random, and cells so small can't show whether they would separate. 5 more of this film's cells were dropped for beginning to crystallise. r²SCAN relaxed the cells to zero pressure, though a cube keeps a shear stress, mostly of 1 to 2 GPa, and aged them: it put a vacancy (neutral, and +2) or a proton at each O, or a hydride beside each metal atom, relaxed, undid that and relaxed again, and kept forms that were over 0.04 eV lower with no O–O or metal–metal bond. A wider search can still find lower ones. A sputtered or ALD film isn't made so, and its structure may differ.", "known_errors": "A random sample of defects was repeated, across some tens of amorphous oxides of In or Sn with various other cations. At the same structures, 34 r²SCAN levels differed in VASP by 0.03 eV, and 70 formation energies by 0.05 (root mean squares; 2 and 4% of the gap). From each method's conduction edge, 136 levels lay on average 0.53 eV higher in r²SCAN than in the RPA with G₀W₀'s edge, and 0.38 higher in HSE06 (20 and 14% of G₀W₀'s gap). DD-PBE0's and HISS's differed from the RPA's by 2 and 4% of it (root mean squares), though their gaps are 19 and 23% wider. None of those was a one-electron level, or that of a hydroxyl's own search. At 16 sites in ten oxides with other cations than In, Ga and Zn, about 50% more starts were added to r²SCAN's search for a hydroxyl at −1. Fourteen kept their energy within 0.05 eV. One came out 0.09 eV higher, and one 0.74 lower, which lowers its level by about a third of r²SCAN's gap. The following tests are of the same methods in amorphous In–Ga–Zn oxides. At 34 sites r²SCAN's search was repeated with twice the effort and another seed. Of their 60 forms, 49 kept their energy within 0.05 eV. Seven came out lower, by up to 0.4 eV (about 30% of r²SCAN's gap), and four higher, by up to 0.75. Forms in five compositions were relaxed again in cells eight times as large, in r²SCAN at the lower cutoff and with no new search. Some bare vacancies then gave their electrons to the band, and fell by 0.4 to 1.5 eV (30% of r²SCAN's gap or more), so the small cell can hold forms that a film wouldn't. They were all three neutral ones whose filled level lay within 0.3 eV of the conduction edge, three of 13 from there to 0.7, and seven of nine at +1 within 0.6, but none of 13 deeper forms. With electrons kept at the defect, 39 levels moved by 0.05 eV (root mean square; 4% of that gap), and 81 formation energies by 0.06, but 20 others, in which more than five atoms move over 0.5 Å, by 0.18 (15%). Those tests were made before the hydroxyl was searched at −1. With about twice the starts its energy stayed within 0.05 eV at 17 of 24 sites, fell at six, by up to 0.3 eV (about 25% of r²SCAN's gap), and rose at one, by 0.4. A site then also starts from the whole cell's other minima, which lowered about one in eight, by a median of 0.3 eV and up to 1.2. Others may be missed by as much. In cells eight times as large, 20 forms with two electrons trapped beside one H were relaxed again too. Five of the nine whose filled level lay over r²SCAN's conduction edge or within 0.3 eV of it gave them to the band, but none of 11 deeper ones. With their electrons kept, their levels moved by 0.05 eV (root mean square; 3% of r²SCAN's gap). With the hydroxyl, 13 r²SCAN levels differed in VASP by 0.02 eV (2% of the gap), and 11 lay on average 0.57 eV over the RPA's, HSE06's 0.36 over, DD-PBE0's 0.04 under and HISS's 0.06 over (19, 12, 1 and 2% of G₀W₀'s gap). The correction for images puts its whole charge at the H, which by a model of two point charges lowers its level by about 0.02 eV.", "lab_check": "Nothing that this method gives for defects in this film has been checked against measurements. Against six measured amorphous oxides with Sn or Mg, HSE06's gaps were on average 31% too narrow, and HISS's and DD-PBE0's 12 and 15% off (root mean squares). What follows is of the same method in oxides of In, Ga and Zn alone. We found no measured thermodynamic level or formation energy of this defect in an amorphous film, so those and their trends with composition are unchecked. r²SCAN and HSE06 make H a shallow donor in crystalline ZnO, In₂O₃ and β-Ga₂O₃, as H or muonium is observed to be, while DD-PBE0 and HISS put its (+1/−1) level 0.3 eV under β-Ga₂O₃'s conduction edge. In dense amorphous InGaZnO₄ each method makes the lowest H⁺ stabler than the lowest H⁻ up to the conduction edge, in all eight cells, and in HSE06 no neutral atom was stable at any of 58 sites, as measured carriers and muons imply. A hydroxyl beside two trapped electrons, which was searched after that check, is stabler than the cell's lowest H⁺ at the edge in one of them in DD-PBE0 and HISS, and in none in r²SCAN or HSE06. With no bar set, H⁻'s filled level there (at the 50 or so sites where it stood out from the valence band) was on average 27% shallower in HSE06 than a measured state that grows with H but may be OH's, and 3 to 6% deeper in HISS and DD-PBE0. Five of hydrogen's harmonic wavenumbers in crystalline ZnO and In₂O₃ were 5.3% from measured ones in r²SCAN (root mean square, with the stretches' anharmonicity taken out), which just misses our bar of 5%. HSE06's gap of amorphous InGaZnO₄ is 21% under measured ones, and DD-PBE0's and HISS's are 8 to 9% over.", "cell": {"atoms": "In50 Hf10 O95", "side_Å": 12.64, "film's_density_g/cm³": 7.47}, "site": "cell 1, site 134, an O that was chosen at random, apart from its cell's others", "cell's_gap_eV": {"r²SCAN": 1.62, "HSE06": 2.54, "DD-PBE0": 3.18, "HISS": 3.42, "HSE06, relaxed": 2.63}, "calculated_static_permittivity_in_the_correction": 18.2, "charges": [{"charge": "+1", "starting_structures": "54, of which 9 went to another place or bonding", "hydrogen_is": "a hydroxyl", "hydrogen": [{"nearest_O_Å": 0.973, "next_O_Å": 1.95, "between_those_O_Å": 2.84, "nearest_O's_metals": "Hf at 2.10 Å (7 O), In at 2.10 Å (6 O)", "Bader_charge_e": 0.59}], "from_the_chosen_site_Å": 2.43, "film's_change": {"furthest_move": "In by 0.31 Å"}, "atoms_within_3.5_Å_xyz": "H 0.00 0.00 0.00; O 0.97 -0.04 -0.10; O -1.75 -0.84 -0.12; O -0.20 -0.10 -2.38; O -0.39 0.62 2.28; In 1.57 -0.24 1.90; In -0.43 -2.04 -1.35; Hf 1.72 0.85 -1.85; O -0.05 -1.94 1.91; In -2.19 0.57 -1.66; O -1.47 2.42 -0.76; Hf -1.95 -0.98 2.01; In -1.32 2.27 1.47; O 1.91 2.53 -0.58; O 1.64 -2.60 -1.39", "H's_wavenumbers_cm⁻¹": [3542, 1048, 715], "formation_energy_eV": {"r²SCAN": -0.64, "HSE06": -0.57, "DD-PBE0": -0.28, "HISS": -0.28, "HSE06, relaxed": -0.53}, "of_which_the_images'_correction_in_r²SCAN_eV": 0.09, "to_add_for_a_free_energy_eV": {"for its H, against 0.05 bar of H₂": {"100 °C": 0.45, "250 °C": 0.57}}}, {"charge": "0", "searched_without": "any start from the hydroxyl beside trapped electrons, which with one electron may be a form too, and the lowest", "starting_structures": "2, of which 2 gave electrons to the conduction band", "no_form": "r²SCAN found none here, and the hybrids weren't tried."}, {"charge": "−1", "searched_as": "H⁻ on metal", "starting_structures": "45, of which 5 went to another place or bonding and 7 gave electrons to the conduction band", "hydrogen_is": "H on metal", "hydrogen": [{"nearest_O_Å": 2.449, "its_metals": "In at 1.91 Å (4 O), In at 1.97 Å (5 O), In at 2.32 Å (5 O)", "Bader_charge_e": -0.5}], "from_the_chosen_site_Å": 3.6, "film's_change": {"furthest_move": "O by 1.13 Å", "move_over_0.5_Å": "3 O and 2 In", "bonds_broken": "3 In–O and 1 Hf–O", "bonds_made": "4 In–O and 1 Hf–O"}, "atoms_within_3.5_Å_xyz": "H 0.00 0.00 0.00; In 1.80 0.63 0.11; In -1.33 0.61 1.31; In 0.12 -2.28 0.45; O -2.21 0.71 -0.78; O 1.69 -1.10 1.39; O 0.98 2.03 -1.22; O -1.44 -1.44 1.57; O -1.02 2.60 0.69; O -0.84 -2.34 -1.44; Hf -1.02 2.34 -1.49; O 1.99 2.22 1.47; O 3.17 -0.50 -1.00; O 1.12 0.00 -3.17; O -0.09 0.96 3.26", "H's_wavenumbers_cm⁻¹": [1424, 958, 804], "highest_filled_Kohn–Sham_level_with_over_8%_on_H,_where_near_or_over_the_valence_edge_eV": {"r²SCAN": -1.44, "HSE06": -2.28, "DD-PBE0": -2.91, "HISS": -3.11}, "formation_energy_eV": {"r²SCAN": 1.58, "HSE06": 1.4, "DD-PBE0": 1.11, "HISS": 0.95}, "of_which_the_images'_correction_in_r²SCAN_eV": 0.05, "to_add_for_a_free_energy_eV": {"for its H, against 0.05 bar of H₂": {"100 °C": 0.31}}}, {"charge": "−1", "searched_as": "a hydroxyl beside two trapped electrons", "starting_structures": "89, of which 51 gave electrons to the conduction band, 10 trapped their charge elsewhere in the film and 13 went to another place or bonding", "hydrogen_is": "a hydroxyl", "hydrogen": [{"nearest_O_Å": 1.037, "next_O_Å": 1.54, "between_those_O_Å": 2.57, "nearest_O's_metals": "In at 2.19 Å (6 O), In at 2.21 Å (6 O), In at 2.22 Å (6 O)", "Bader_charge_e": 0.62}], "trapped_electrons": {"of_the_highest_filled_level": "In with 4 O has 18% (and gains 0.61 e), In with 4 O has 16% (and gains 0.50 e), In with 6 O has 5% (and gains 0.14 e)", "closest_of_those_metals": "In–In at 2.90 Å, against 3.50 in the perfect film"}, "from_the_chosen_site_Å": 2.91, "film's_change": {"furthest_move": "O by 2.69 Å", "move_over_0.5_Å": "8 O and 4 In", "bonds_broken": "10 In–O and 1 Hf–O", "bonds_made": "10 In–O and 1 Hf–O"}, "atoms_within_3.5_Å_xyz": "H 0.00 0.00 0.00; O 0.18 0.33 -0.97; O -0.08 -0.64 1.40; O -2.41 0.25 0.06; In 1.59 0.74 1.85; In 0.43 -1.61 -1.94; In -1.78 0.92 -1.79; In 2.08 1.40 -1.43; O 1.35 2.53 0.49; O 2.93 0.25 0.24; In -1.86 0.10 2.33; O -1.11 -2.67 -0.77; In 0.07 -2.91 1.06; O 1.56 -2.66 -0.35; O -0.40 1.84 2.47; O -1.29 -0.91 -2.98; O 2.38 -0.57 -2.34; In -0.66 3.23 0.88", "H's_wavenumbers_cm⁻¹": [2346, 1263, 1160], "trapped_electrons'_Kohn–Sham_level_eV": {"r²SCAN": -0.67, "HSE06": -1.2, "DD-PBE0": -1.82, "HISS": -1.72, "HSE06, relaxed": -1.29}, "formation_energy_eV": {"r²SCAN": 1.26, "HSE06": 0.94, "DD-PBE0": 0.65, "HISS": 0.61, "HSE06, relaxed": 0.88}, "of_which_the_images'_correction_in_r²SCAN_eV": 0.05, "relaxed_at_+1,_in_r²SCAN_at_the_lower_cutoff": {"over_the_form_given_at_+1_eV": 1.88, "film's_furthest_atom_from_its_first_place_Å": 2.63}}], "level_(+1/−1)_from_the_conduction_edge_eV": {"r²SCAN": 0.95, "HSE06": 0.75, "DD-PBE0": 0.46, "HISS": 0.45, "HSE06, relaxed": 0.7}, "that_level_with_each_form_at_−1_eV": {"searched as H⁻ on metal": {"r²SCAN": 1.11, "HSE06": 0.99, "DD-PBE0": 0.69, "HISS": 0.62}, "searched as a hydroxyl beside two trapped electrons": {"r²SCAN": 0.95, "HSE06": 0.75, "DD-PBE0": 0.46, "HISS": 0.45, "HSE06, relaxed": 0.7}}, "stable_charge_at_the_conduction_edge,_before_any_hop": {"r²SCAN": "+1", "HSE06": "+1", "DD-PBE0": "+1", "HISS": "+1", "HSE06, relaxed": "+1"}, "those_methods_agree_on_it": true, "notes": ["In the first form at −1, relaxing in HSE06 led to another structure, with a move of 0.6 Å, so that has no value.", "In the first form at −1, it settled outside the places or the bonding that were searched, and the values are for where it went.", "In the second form at −1, a start whose charge was trapped further off, and so doesn't count as this defect's, lay 0.3 eV lower in the search.", "In the second form at −1, the film doesn't go back once the defect is undone, but in r²SCAN stays 2.02 eV over where it began."], "note_on_the_runs": "A run of rough relaxations has up to four, with the time of all and the steps of the longest.", "run_times": ["rough r²SCAN relaxations of a search, in our DFT code, 57 runs (155 to 156 atoms): 62 to 3,137 s each on 4 vCPUs (AMD EPYC, Intel Xeon).", "relaxations with a learned potential, and not DFT, 2 runs (156 atoms): 8 s each on one shared H100.", "r²SCAN relaxation and single point, in our DFT code, 5 runs (155 to 156 atoms): 314 to 1,026 s each on 8 vCPUs (AMD EPYC, Intel Xeon).", "single points in HSE06, DD-PBE0, HISS, with the search for lower states, in our DFT code (156 atoms): 888 s on 16 vCPUs (AMD EPYC).", "HSE06 relaxation and single point, in our DFT code (156 atoms): 484 s on 16 vCPUs (AMD EPYC).", "r²SCAN force constants by finite differences, in our DFT code, 3 runs (156 atoms): 168 to 1,222 s each on 8 vCPUs (AMD EPYC, Intel Xeon).", "single points in HSE06, DD-PBE0, HISS, with the search for lower states, in our DFT code, 3 runs (155 to 156 atoms): 44 to 56 s each on one H100.", "HSE06 relaxation and single point, in our DFT code, 3 runs (155 to 156 atoms): 23 to 30 s each on one H100.", "the molecule H₂ in each method, in our DFT code (2 atoms): 69 s on one H200.", "single points in r²SCAN, HSE06, DD-PBE0, HISS, with the search for lower states, in our DFT code (155 atoms): 121 s on one H100.", "single points in HSE06, with the search for lower states, in our DFT code (155 atoms): 41 s on one H100."]}